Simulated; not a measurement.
{"formula": "CrPd8", "space_group": "I4/mmm", "property": "magnetic ground state among collinear orders", "method": {"name": "r²SCAN", "program": "dft", "known_error": "On metals of V to Ni other than oxides and halides in our tests, it told rightly whether a magnet has a net moment or is an antiferromagnet in 82 of 96, made strong magnets' net moments 14% too large on average, and gave moments to 13 of 22 that have no magnetic order. Its competing phases and elements may have used any of our builds. Put on one zero, their energies agreed within 0.13 meV per atom in nine of ten, but about one magnetic run in fifty ended in another state."}, "notes": ["The moments are spins alone, and a site's is that within a sphere whose radius is about 0.4 of its atom's shortest bond.", "A label such as Pd2 counts that element's sites, in the structure's order.", "Plain r²SCAN's moments in the antiferromagnetic metals that we tested were about right where the measured ones are large, but 1 to 2 μB too high where those are about 2 μB or less. Plain r²SCAN also gives moments, small or large, to many metals that have no magnetic order."], "caution": "Some of these results are doubtful; see the notes after them.", "structure": {"cell": {"a": 8.266, "c": 3.898}, "sites": [["Cr", "2a", 0, 0, 0], ["Pd", "8h", 0.3356, 0.3356, 0], ["Pd", "8i", 0.3302, 0, 0]], "relaxed_in": "r²SCAN", "starting_structure": "a calculated one, made by putting other elements into a structure from the Materials Project or the Crystallography Open Database and relaxing it with the learned potential PET-OMat"}, "values": {"magnetic_order": "antiferromagnetic", "kind_of_order_is_decided_in_this_method": true, "net_moment_μB_per_formula_unit": 0.0, "site_moments_μB": {"Cr": [3.18, -3.18], "Pd2": [0.03, -0.03]}, "list_of_orders": [{"order": "the ground state's order (spins opposed in all of the Cr–Cr pairs at 3.89 Å and half at 6.17 Å)", "energy_meV_per_magnetic_atom": -20}, {"order": "parallel spins", "energy_meV_per_magnetic_atom": 0}, {"order": "spins opposed in none of the Cr–Cr pairs at 3.89 Å and half at 6.17 Å", "energy_meV_per_magnetic_atom": 11.1}, {"order": "spins opposed in none of the Cr–Cr pairs at 3.89 Å and all at 6.17 Å", "energy_meV_per_magnetic_atom": 15.7}]}, "ground_state": {"method": "r²SCAN", "program": "dft", "energy_above_hull_meV_per_atom": 0}, "notes_on_the_results": {"notes": ["By their coarse meshes of k-points, the list's energies can be several meV off.", "Spins are opposed in all of the Cr–Cr pairs at 3.90 Å. The spins form alternating (101) layers, 3.5 Å apart.", "This is the lowest state found from four collinear starts. The list's distances and energies, per Cr, are from rougher runs with fewer k-points, on the structure relaxed from parallel spins. With the two compared states relaxed and with the full k-points, this state lies 20 meV per Cr below parallel spins."]}}